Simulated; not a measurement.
{"formula": "Ti4SnC2S", "space_group": "P-6m2", "property": "Bader charges", "method": {"name": "r²SCAN, with Bader's analysis of the density", "program": "our DFT code", "known_error": "In our tests on over 100 crystals, our DFT code's and VASP's mean charges of an element differed by 0.01 e in the median, and by about 0.3 e at most, in perchlorates, where our DFT code's match a calculation with all the electrons."}, "notes": ["Sites are numbered by element in the order of the structure's list, and are given only where an element's atoms differ by 0.05 e or more.", "A Bader charge is not an oxidation state: in a salt it's usually smaller, and in an alloy it also counts how the atoms share the space.", "Our own script averages the atoms' charges, and gives any maximum of the density on a bond between two like atoms of a non-metal or metalloid to those atoms.", "Electrons between the atoms, as in an electride, count as an atom's unless the density has a maximum there.", "The values leave out spin–orbit coupling."], "values": {"mean_charges_e": {"Ti": 1.57, "Sn": -0.87, "C": -2.06, "S": -1.3}, "charges_of_unlike_sites_e": {"Ti1": 1.65, "Ti2": 1.5}, "mean_basin_volumes_Å3": {"Ti": 9.3, "Sn": 26.1, "C": 13.7, "S": 18.7}}, "structure": {"cell": {"a": 3.179, "c": 12.49}, "sites": [["Ti", "2g", 0, 0, 0.3647], ["Ti", "2h", "1/3", "2/3", 0.1857], ["Sn", "1a", 0, 0, 0], ["C", "2i", "2/3", "1/3", 0.273], ["S", "1d", "1/3", "2/3", 0.5]], "relaxed_in": "r²SCAN", "starting_structure": "a calculated one from the Open Quantum Materials Database"}, "ground_state": {"method": "r²SCAN", "program": "our DFT code", "energy_above_hull_meV_per_atom": 0, "magnetic_order": "none"}, "run_times": {"this_property": ["Our DFT code, r²SCAN single point with Bader charges (8 atoms, 1,024 k-points): 17 s on 4 vCPUs (AMD EPYC)."]}}